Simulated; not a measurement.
{"title": "On bare β-Ga₂O₃(010), WF₆ converts the oxide: one Ga atom leaves with F ligands, and the rest of the reagent stays", "sort": "conversion", "process": "A model of a step in thermal atomic layer etching. Materials and reagents are varied systematically, so this pair needn't be a known or workable etch.", "surface": "bare β-Ga₂O₃(010). The reacting atom is one of the top Ga atoms, chosen for its low coordination. It starts with 3 O as neighbours.", "notation": "Each energy is that of its equation's right side less the left, so it's negative where energy is released. What isn't in square brackets is a gas.", "series": [{"series": "On oxides, WF₆ converts the oxide: a metal atom leaves with F ligands, and the rest of the reagent stays", "what_changes": "the surface", "here": "bare β-Ga₂O₃(010)"}, {"series": "On bare β-Ga₂O₃(010), a reagent converts the oxide: one Ga atom leaves with F ligands, and the rest of the reagent stays", "what_changes": "the reagent", "here": "WF₆"}], "method": {"slab": "The slab was cut from the bulk crystal, with 6 planes, of which the lowest 2 are held. Its back is bare and relaxed. For this record DFT relaxed all but the 40 held atoms of the slab's 120 (Ga₄₈O₇₂), in a periodic cell of 11.59 by 12.21 Å at 104° (1.37 nm²) that is 27.5 Å high.", "dft": "Plane-wave PAW DFT in our DFT code, with a cutoff of 570 eV (around which the plane waves fade out), the Γ point alone, Gaussian smearing of 0.02 eV and a dipole correction. Each gas is one molecule in a box, at the same cutoff. Structures were converged on r²SCAN+rVV10's own forces, to 0.03 eV/Å unless a doubt says otherwise, by our optimiser, in which a learned potential only chooses the next point. Each energy is then a single point with a search for lower electronic states, magnetic ones included. The values in HSE06-D3(BJ), rev-vdW-DF2, RPBE and ωB97M-V are such single points on r²SCAN+rVV10's structures, and not those methods' own minima or saddles. RPBE has no dispersion term, so can put a state that dispersion binds, as it does a large adsorbed molecule, far too high.", "search": "Each changed surface was searched with the potential PET-MAD-S 1.6, learned from r²SCAN without spin, with D3(BJ) added, in 480 relaxations from random starts, short hot dynamics, ligands placed anew and hops of anions. Only forms in which every ligand is whole and bonded to some metal atom or the new centre, and no other metal atom has moved by over 1.6 Å, were counted. Those counts include a deeper search, from new starts and with more moves of anions, for the surface with 1 W in place of its Ga atom, and 3 F adsorbed. Molecules' shapes and spins were searched with the learned potential OrbMol-v2. DFT relaxed the lowest one or few of each, and its own lowest is given. A lower form may exist."}, "known_errors": ["This sort of step hasn't been checked against measurements on surfaces.", "A search with twice the effort and another seed led DFT to a form of one of the changed surfaces over 0.1 eV lower in 11 of 46 repeated cases (by up to 1.33 eV). Those repeats were made without any deeper search. On halides, slabs with 1.5 to 2.1 times the atoms changed 12 cases' energies by 0.076 eV on average (2.1% of their mean size), and by at most 0.22. VASP, on the same structures and where it found the same total moments, changed 26 cases' energies by 0.035 eV on average (1.3% of their mean size), and by at most 0.18. A finer k-mesh changed 24 cases' energies by 0.007 eV on average (0.2% of their mean size), and by at most 0.08.", "With two or more ligands on the atom, one search alone can miss a far lower form. ", "Molecules and crystals passed our check of the changes between like cases, against measured or tabulated enthalpies, which include the vibrations that these energies lack. r²SCAN+rVV10's mean errors, with their shares of the enthalpies' mean size, were 0.17 eV (5%) for 19 sublimations of halides, 0.10 eV (9%) for 13 gaseous dimers and adducts, 0.31 eV (33%) for 9 gas reactions that each exchange two to four F for Cl (half of it from InF₃ alone) and 0.33 eV (35%) for 4 reactions that form gaseous acetylacetonates. In the first two groups its values mostly lie above the enthalpies. On r²SCAN+rVV10's structures the four shares were 4, 8, 50 and 52% in HSE06-D3(BJ); 11, 10, 39 and 46% in rev-vdW-DF2; 43, 42, 41 and 53% in RPBE; 4, 5, 35 and 24% in ωB97M-V.", "Energies are electronic ones, extrapolated to no smearing, with no zero-point, thermal or entropy terms and no spin–orbit coupling. They hold for this slab and coverage, and the slab's size wasn't varied for this case.", "These are differences between minima. No barrier was calculated, nor any decomposition of the ligands, and each gas is the one written molecule, though some would condense or form larger ones.", "A conversion counts from the free reagent and the bare surface, so it includes the binding of all that stays. The merely adsorbed reagent may lie far lower, so a negative value doesn't show that the oxide is etched."], "values": [{"quantity": "energy of the conversion", "definition": "[the starting surface] + WF₆ → [the surface with 1 W in place of its Ga atom, and 3 F adsorbed] + GaF₃", "eV": {"r²SCAN+rVV10": -3.14, "HSE06-D3(BJ)": -3.54, "rev-vdW-DF2": -2.75, "RPBE": -2.63, "ωB97M-V": -3.46}, "agreement": "The 4 methods with dispersion agree on the sign, and span 0.79 eV, or 25% of r²SCAN+rVV10's value. RPBE, without dispersion, has the same sign as r²SCAN+rVV10."}], "notes": ["In the converted surface, 2 of the surface's own O have changed site. That state's energy includes this, on which the methods can differ much."], "states": {"about": "All of these are r²SCAN+rVV10's, unless a key names another method. An atom's number is its place in the cell, and a bonded neighbour is any atom within about 1.3 times the sum of the covalent radii. A slab's gap and edges are those of the whole thin slab at its k-points, surface states and underside included, so they aren't the material's own. Where a molecule has no bound empty level, its LUMO is a state of its box. The dipole is the whole cell's, and is positive where its positive end is on top. Numbers differ from state to state. Positions are those of the reacting atom, its ligands and their bonded neighbours, or of the atoms around a vacancy, with the vacuum along +z.", "each": [{"state": "the starting surface", "formula": "Ga₄₈O₇₂", "bonded_neighbours_Å": {"Ga104": "O111 1.73, O116 1.79, O98 1.83"}, "bonds_that_tie_it_to_the_surface_Å": {"Ga104": [1.73, 1.79, 1.83]}, "bader_charges_e": {"Ga104": 1.85}, "gap_eV": {"r²SCAN+rVV10": 1.92, "HSE06-D3(BJ)": 3.11}, "band_edges_from_the_vacuum_eV": {"r²SCAN+rVV10": {"highest_filled": -6.41, "lowest_empty": -4.48}, "HSE06-D3(BJ)": {"highest_filled": -7.19, "lowest_empty": -4.08}}, "dipole_e_Å": 0.0, "positions_Å": "O98 4.44 11.78 12.22; Ga104 4.29 10.41 13.43; O111 2.68 9.92 13.80; O116 5.84 9.57 13.76"}, {"state": "WF₆", "formula": "WF₆", "bonded_neighbours_Å": {"W1": "F2 1.84, F3 1.84, F7 1.84, F5 1.84, F4 1.84, F6 1.84"}, "bader_charges_e": {"W1": 3.51, "F7": -0.58}}, {"state": "the surface with 1 W in place of its Ga atom, and 3 F adsorbed", "formula": "Ga₄₇WO₇₂F₃", "other_starts_relaxed_by_dft_lie_higher_by_eV": [0.06, 0.17, 0.43, 0.46, 0.46, 0.47], "bonded_neighbours_Å": {"W120": "O109 1.70, O115 1.80, O110 1.83, O98 1.96, F122 2.10"}, "bonds_that_tie_it_to_the_surface_Å": {"W120": [1.8, 1.83, 1.96]}, "ligands'_bonds_to_metal_atoms_Å": ["F: F121–Ga101 1.89, F121–Ga103 1.94", "F: F122–Ga85 1.91, F122–W120 2.10", "F: F123–Ga88 2.11, F123–Ga101 1.86"], "bader_charges_e": {"W120": 3.02, "F121": -0.74, "F122": -0.77, "F123": -0.76, "sum over the ligands": -2.27}, "gap_eV": {"r²SCAN+rVV10": 1.94, "HSE06-D3(BJ)": 3.12}, "band_edges_from_the_vacuum_eV": {"r²SCAN+rVV10": {"highest_filled": -6.76, "lowest_empty": -4.81}, "HSE06-D3(BJ)": {"highest_filled": -7.57, "lowest_empty": -4.45}}, "dipole_e_Å": -0.31, "positions_Å": "Ga85 1.49 9.92 12.17; Ga88 4.27 13.74 12.25; O98 4.38 11.73 12.46; Ga101 1.06 12.96 13.65; Ga103 -1.19 10.76 13.73; O109 3.49 11.35 15.39; O110 5.21 9.13 14.50; O115 6.08 11.68 14.67; W120 4.58 10.82 14.19; F121 0.02 11.85 14.78; F122 2.95 9.76 13.39; F123 2.75 13.72 13.71"}, {"state": "GaF₃", "formula": "GaF₃", "bonded_neighbours_Å": {"Ga1": "F4 1.72, F2 1.72, F3 1.72"}, "bader_charges_e": {"Ga1": 2.07, "F2": -0.69, "F3": -0.69, "F4": -0.69}, "homo_lumo_gap_eV": {"r²SCAN+rVV10": 7.08, "HSE06-D3(BJ)": 8.57}, "positions_Å": "Ga1 8.19 8.11 8.07; F2 9.03 8.33 6.59; F3 6.98 6.89 8.19; F4 8.55 9.10 9.42"}]}, "run_times": ["r²SCAN+rVV10 relaxation in our DFT code, with the learned potential PET-MAD choosing the steps, 8 runs (120 to 123 atoms): 50 to 125 s each on 16 vCPUs (AMD EPYC, Intel Xeon).", "r²SCAN+rVV10 single point in our DFT code, with a search for lower electronic states, 8 runs (120 to 123 atoms): 66 to 257 s each on 16 vCPUs (AMD EPYC, Intel Xeon).", "search for low forms with the learned potential PET-MAD and D3(BJ), 4 runs (122 to 123 atoms): 1,189 to 3,178 s each on 16 vCPUs (AMD EPYC, Intel Xeon).", "search for low forms with the learned potential PET-MAD and D3(BJ) (120 atoms): 2,287 s on 32 vCPUs (AMD EPYC).", "rev-vdW-DF2 single point in our DFT code, with a search for lower electronic states, 2 runs (120 to 123 atoms): 42 to 124 s each on 16 vCPUs (AMD EPYC, Intel Xeon).", "RPBE single point in our DFT code, with a search for lower electronic states, 2 runs (120 to 123 atoms): 30 to 59 s each on 16 vCPUs (AMD EPYC, Intel Xeon).", "HSE06-D3(BJ) single point in our DFT code, with a search for lower electronic states (120 atoms): 12 s on one H200.", "ωB97M-V single point in our DFT code, with a search for lower electronic states (120 atoms): 27 s on one H200.", "search for a molecule's low forms with the learned potential OrbMol-v2, 2 runs (4 to 7 atoms): 16 to 25 s each on 8 vCPUs (AMD EPYC).", "r²SCAN+rVV10 relaxation of a molecule in our DFT code, with the learned potential OrbMol-v2 choosing the steps, 2 runs (4 to 7 atoms): 16 to 17 s each on 16 vCPUs (AMD EPYC).", "r²SCAN+rVV10 single point of a molecule in our DFT code, with a search for lower electronic states, 2 runs (4 to 7 atoms): 29 to 41 s each on 8 vCPUs (AMD EPYC).", "rev-vdW-DF2 single point of a molecule in our DFT code, with a search for lower electronic states, 2 runs (4 to 7 atoms): 20 to 24 s each on 8 vCPUs (AMD EPYC).", "RPBE single point of a molecule in our DFT code, with a search for lower electronic states, 2 runs (4 to 7 atoms): 10 to 15 s each on 8 vCPUs (AMD EPYC).", "HSE06-D3(BJ) single point of a molecule in our DFT code, with a search for lower electronic states (7 atoms): 8 s on one H200.", "ωB97M-V single point of a molecule in our DFT code, with a search for lower electronic states (7 atoms): 12 s on one H200.", "HSE06-D3(BJ) single point in our DFT code, with a search for lower electronic states (123 atoms): 506 s on 16 vCPUs (AMD EPYC).", "ωB97M-V single point in our DFT code, with a search for lower electronic states (123 atoms): 999 s on 16 vCPUs (AMD EPYC).", "HSE06-D3(BJ) single point of a molecule in our DFT code, with a search for lower electronic states (4 atoms): 23 s on 8 vCPUs (AMD EPYC).", "ωB97M-V single point of a molecule in our DFT code, with a search for lower electronic states (4 atoms): 61 s on 8 vCPUs (AMD EPYC)."]}